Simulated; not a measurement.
{"formula": "Ce3Ti2N6", "space_group": "I4/mmm", "property": "band gap", "method": {"name": "HSE06, without phonons or spin–orbit coupling", "program": "dft", "known_error": "We have no test on such magnets, and in our tests on 44 magnetic insulators of 3d metals HSE06 missed the measured gap by 0.7 eV on average."}, "notes": ["Whether the gap is direct is judged in the zone of the magnetic cell, which is twice as large as the crystal's primitive cell and folds its bands.", "The remaining notes are on the crystal's structure and ground state.", "r²SCAN leaves the 4f electron of trivalent Ce at the Fermi level, which can make an insulator a metal. A partly filled 4f shell has several states in r²SCAN, and a calculation can end in one that is up to 0.1 eV per atom above the lowest.", "r²SCAN can choose the wrong magnetic order, or give one to a crystal that really has none."], "values": {"band_gap_eV": 1.28, "gap_type": "direct", "least_direct_gap_eV": 1.28, "sizes_of_the_largest_moments_within_atomic_spheres_μB": {"Ce": 0.9}}, "structure": {"cell": {"a": 3.921, "c": 19.418}, "sites": [["Ce", "2a", 0, 0, 0], ["Ce", "4e", 0, 0, 0.1802], ["Ti", "4e", 0, 0, 0.4005], ["N", "4e", 0, 0, 0.3021], ["N", "8g", 0, 0.5, 0.0787]], "relaxed_in": "r²SCAN", "starting_structure": "a calculated one, made by putting other elements into a structure from the Materials Project or the Crystallography Open Database and relaxing it with the learned potential PET-OMat"}, "ground_state": {"method": "r²SCAN", "program": "dft", "energy_above_hull_meV_per_atom": 0, "band_gap_eV": 0.26, "magnetic_order": "antiferromagnetic"}, "run_times": {"this_property": ["HSE06 single point with band energies, 2 runs (22 atoms, 36 k-points, spin-polarised): 4.2 min (bands at 4 k-points) and 8.2 min (bands at 3 k-points) on 16 vCPUs."]}}